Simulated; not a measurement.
{"formula": "FrMnAtO6", "space_group": "P312", "property": "magnetic ordering temperature, exchange couplings and magnons", "method": {"name": "r²SCAN+U (U = 1.7 eV on Mn) fit to collinear orders' energies, with a classical Monte Carlo", "program": "The DFT code and UppASD 6.0.2", "known_error": "On oxides and fluorides with a U it was mostly too low, and came within a quarter of the measured ordering temperature for 7 of 9 in our first test but only 1 of 11 in a second, where it gave 0.1 to 2 times the measured one, and it was far too high for a ferromagnetic iodide."}, "notes": ["These values belong to the calculated collinear order, which may well not be the real one, and another order would have others.", "The couplings are from the energies of collinear orders, with the relaxed crystal held. 16 runs were made, in cells of up to 36 atoms. The k-meshes have 16 to 48 points.", "The model leaves out anisotropy, which can hold a collinear order against a small gain.", "The Curie–Weiss temperature is much rougher than an ordering temperature, and can have the wrong sign where couplings compete.", "A coupling's neighbours are the number of such pairs that an atom of its first site has, on average.", "With the same couplings, quantum spins S would have mean-field and Curie–Weiss temperatures (S + 1)/S times as large as these classical ones.", "With a U the couplings and magnons may still be too strong. Classical spins order too low, which can hide that in the temperature.", "The values leave out spin–orbit coupling.", "The remaining notes are on the crystal's structure and ground state.", "Nearly all the compounds of At and Fr from which the hull is built are copies of like elements' compounds, so a missing competing phase is likelier than usual.", "Spin–orbit coupling, left out unless a result names it, is strong in At. In our r²SCAN tests it raised four astatides' formation energies by 0.2 eV per At atom, lowered KAtF₄'s by as much, and narrowed the astatides' gaps by up to 0.9 eV.", "In our tests on oxides, the gap in r²SCAN with a U missed measured ones by 0.5 eV on average, and was about as often too wide as too narrow.", "r²SCAN+U can choose the wrong magnetic order, or give one to a crystal that really has none."], "caution": "Some of these results are doubtful; see the notes after them.", "structure": {"cell": {"a": 5.198, "c": 7.025}, "sites": [["Fr", "1a", 0, 0, 0], ["Mn", "1d", "1/3", "2/3", 0.5], ["At", "1f", "2/3", "1/3", 0.5], ["O", "6l", 0.3756, -0.0146, 0.6572]], "relaxed_in": "r²SCAN+U (U = 1.7 eV on Mn)", "starting_structure": "a guess, made by putting other elements into another crystal's structure, with its cell estimated from like compounds, by learned potentials and a fit to DFT's volumes"}, "values": {"neel_temperature_K": null, "mean_field_temperature_K": null, "curie_weiss_temperature_K": -32, "model_keeps_the_order": false, "magnon_bandwidth_meV": null, "mean_spins_with_what_they_induce_μB": {"Mn": 3.0}, "chief_couplings": [{"pair": "Mn–Mn", "distance_Å": 5.2, "neighbours": 6, "spins": "67% opposed", "J_meV": -1.32}, {"pair": "Mn–Mn", "distance_Å": 9.0, "neighbours": 6, "spins": "67% opposed", "J_meV": -0.05}]}, "ground_state": {"method": "r²SCAN+U", "program": "dft", "energy_above_hull_meV_per_atom": 102, "magnetic_order": "antiferromagnetic"}, "notes_on_the_results": {"notes": ["They are fitted to E = −Σ J e·e over pairs of unit vectors, so a positive J favours parallel spins. There are 5 couplings, out to 9.0 Å, which take in those of longer bonds. Of the couplings, 3 are too small to tell from none, and taken as none. The fit misses the energies by 0.04 meV per spin, where those energies span 5.5 meV per spin.", "All of one atom's couplings add up to: Mn +2.75 meV. In such a sum each counts as positive where it favours this order. In the model, parallel spins lie 5.5 meV per spin above this order, with the structure held.", "Cooled in UppASD, the model ends in a spiral or canted state, 0.44 meV per spin below this order. That gain is 24.3% of the cooled state's energy. In that state the Mn–Mn pairs at 5.20 Å that are parallel in this order have a mean cosine of −0.50, and the Mn–Mn pairs at 5.20 Å that are opposed in this order have a mean cosine of −0.50.", "In a classical Monte Carlo (UppASD) the cooled state orders at 3.7 K, against 14 K in mean field. Since that state isn't the collinear order that was calculated, neither of its temperatures is given as a value. In one direction its order has next to no stiffness, since its layers or chains are hardly coupled or since couplings cancel, and a lone layer or chain of such spins never quite orders. So the Monte Carlo's figure is only an estimate: the temperature at which the order spreads across the finite sample that was simulated, or across one of its layers. Whether and where the real crystal orders would depend on its anisotropy and on quantum fluctuations, which are left out."]}, "run_times": {"this_property": ["r²SCAN+U single point, 6 runs (18 atoms, spin-polarised): from 52 s (48 k-points) to 2.1 min (36 k-points) on 4 vCPUs (Intel Xeon), summing to 11 min.", "r²SCAN+U single point, 10 runs (36 atoms, spin-polarised): from 26 s (18 k-points) to 1.8 min (16 k-points) on 16 vCPUs, summing to 11 min.", "UppASD, classical Heisenberg Monte Carlo temperature scan with the model's ground state (2 spins and 12 couplings per cell, supercells of some thousands of spins): 47 s on 16 vCPUs (Intel Xeon).", "Together these used 3.9 vCPU-hours."]}}